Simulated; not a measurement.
{"formula": "CdAlSbS", "space_group": "R3m", "property": "point defect", "of": {"defect": "Sb on S's site"}, "method": {"name": "r²SCAN+rVV10 supercell at one k-point, searched from several starting structures in PBEsol, corrected for its size, and set against HSE06's band edges", "program": "VASP 6.6.1, with our DFT code for the band edges and the permittivity, and pydefect 0.10.1 for the correction", "known_error": "This sort of defect wasn't checked systematically, but donors' levels deeper than 0.1 eV were 0.4 eV from measured ones on average, and anion vacancies' 0.6 eV, and localised holes were up to 0.8 eV too deep; formation energies were 0.5 eV off for Schottky and Frenkel pairs, nearly all in halides, and a like calculation of neutral oxygen vacancies was 0.8 eV off."}, "notes": ["Charges from +1 to −1 were calculated, in a supercell of 48 atoms whose images lie 11.2 Å apart. There, at one mean-value k-point, away from Γ, VASP relaxed eight defect structures with PBEsol, and then, with r²SCAN+rVV10, the best at each charge that the defect held. A relaxation stops, often at its first step in the second functional, once it is predicted to gain under 4 meV more in the first or 8 meV in the second, and that gain is counted. One that runs out of steps may have up to 50 meV left. The size correction (after Kumagai and Oba) uses a static permittivity of 10.4 to 10.7 by axis.", "Only the nearest neighbours are listed, so longer bonds may be left out.", "The remaining notes are on the crystal's structure and ground state.", "Without spin–orbit coupling, a narrow gap in r²SCAN+rVV10 of a compound of Sb, Te, Hg or Tl can be too wide as well as too narrow.", "With spin–orbit coupling a gap in r²SCAN+rVV10 is usually too narrow, so it needn't be nearer the real one than the gap without."], "caution": "Some of these results are doubtful; see the notes after them.", "values": {"host_band_gap_eV": 1.05, "stable_charges": [0, -1], "further_charges_may_be_stable": true, "transition_levels": [{"charges": "0/-1", "above_valence_band_eV": 0.19, "below_conduction_band_eV": 0.86}], "formation_energy_with_fermi_level_at_valence_band_top_eV": {"0": 0.8, "-1": 0.98}, "formation_energy_with_fermi_level_in_mid_gap_eV": 0.46, "growth_for_these_energies": {"favours_the_defect": "most", "chemical_potentials_from_elements_at_0_K_eV": {"Sb": -0.16, "S": -1.89}, "in_equilibrium_with": ["the phases into which the crystal would decompose, in its place", "elemental Cd", "solid Al₂S₃ from the Materials Project", "solid AlSb from the Materials Project", "solid CdSb from the Materials Project"]}, "unpaired_electrons": {"0": 1, "-1": 0}}, "structure": {"cell": {"a": 4.267, "c": 20.548}, "sites": [["Cd", "3a", 0, 0, 0], ["Al", "3a", 0, 0, 0.4883], ["Sb", "3a", 0, 0, 0.8657], ["S", "3a", 0, 0, 0.3769]], "relaxed_in": "r²SCAN+rVV10", "starting_structure": "a calculated one, made by putting other elements into a structure from the Materials Project or the Crystallography Open Database and relaxing it with the learned potential PET-OMat"}, "ground_state": {"method": "r²SCAN+rVV10", "program": "our DFT code", "energy_above_hull_meV_per_atom": 36, "magnetic_order": "none"}, "notes_on_the_results": {"notes": ["Aligned by the mean electrostatic potential, HSE06's valence-band top lies 0.22 eV below r²SCAN+rVV10's, and its conduction-band bottom 0.21 eV above r²SCAN+rVV10's, whose gap is 0.62 eV with the supercell's settings. These values leave out spin–orbit coupling, which narrows the ground state's gap by 0.20 eV. Unless it is said below, a deep level stays put while those edges move, so its depth changes by that edge's shift.", "At the level (0/−1) the hole is localised on a pair of Sb that were 4.12 Å apart, though it is at the point of spreading. Its energy is taken from the orbital that it empties, in the distorted cell with that orbital filled, since r²SCAN would spread it out, and moves with the valence-band top from r²SCAN to HSE06. In our tests holes that spread this far over their neighbours came out 0.2 to 0.3 eV too deep in a cell of the usual size. So this acceptor may really be shallow. It isn't known whether the defect can turn positive, since no starting structure put a second hole into the first one's distortion.", "At a charge of −1, it has 1 Al at 2.55 Å and 3 Cd at 2.71 Å, where S had 1 Al at 2.29 Å and 3 Cd at 2.62 Å. At a charge of 0 the defect has the localised hole. It is shared by two Sb, which close from 4.12 to 3.93 Å and hold 29% and 12% of its orbital.", "These energies put the crystal 36 meV per atom above its competing phases of other formulas, so it is taken as level with them, which narrows the chemical potentials' range or fixes them.", "The following capture's numbers are only for information, and aren't settled, since the carrier is loosely trapped, and in GaN such a one's emission came out 0.8 eV too low. At a charge of 0 the defect can capture an electron from the conduction-band bottom, which frees 0.86 eV. The atoms then move, by 3.4 amu^½ Å in mass-weighted distance, and give 0.23 eV to phonons, so the emission peaks at 0.63 eV. Of that relaxation, 0.06 eV is the correction for the cell's size, mostly for the ions' polarisation beyond it. The motion and its forces are only those within the cell. By the forces that set off that motion, the phonons' mean energy is 28 meV, and so the Huang–Rhys factor is 8.3. That makes the band 0.19 eV wide at half its height in the cold, and 0.27 eV at 300 K. The two states' parabolas cross 0.43 eV up, which is the classical barrier to capture without light. Any error in HSE06's gap passes into these energies.", "With the Fermi level less than 0.06 eV below the conduction-band bottom its energy is below zero, so it would form until it had pushed the Fermi level back."]}, "run_times": {"this_property": ["Our DFT code, r²SCAN single point, 2 runs (4 atoms): 5 s (108 k-points) and 8 s (392 k-points) on 4 vCPUs.", "Our DFT code, r²SCAN single point with band energies, 4 runs (4 atoms, 242 k-points): from 4 s (bands at 12 k-points) to 12 s (bands at 150 k-points) on 4 vCPUs, summing to 28 s.", "Our DFT code, HSE06 single point with band energies (4 atoms, 196 k-points, bands at 1 k-point): 20 s on 16 vCPUs (AMD EPYC 9R45).", "Our DFT code, r²SCAN single point with band energies (4 atoms, 196 k-points, bands at 4 k-points): 3 s on 4 vCPUs (Intel Xeon 6975P-C).", "Our DFT code, r²SCAN DFPT Γ-point phonons, permittivity and Born charges with their ground state (4 atoms, 392 k-points, further k-points of its own for the field's response): 3.9 min on 4 vCPUs (Intel Xeon Platinum 8259CL).", "pydefect, finite-size charge corrections, 10 runs: 2 to 3 s each on 4 vCPUs (AMD EPYC), summing to 26 s.", "Its runs, timed or not, include those on the perfect crystal, and any on an element, but not those behind its hull of competing phases."]}}